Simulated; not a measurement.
{"formula": "LaTiSi2O7", "space_group": "C2", "property": "orbital make-up of the electronic states", "method": {"name": "r²SCAN+U (U = 1.4 eV on Ti), with Löwdin's projections of the states", "program": "our DFT code", "known_error": "In our tests on eleven compounds of Cr to Ni, VASP's U, which acts on other orbitals than our DFT code's, gave the d states 1 to 9 points more of the valence edge, in one made the lowest empty state another band's, and moved the d states' centre up by up to 0.4 eV and the anion's p down by up to 0.6 in the five where those were compared, while another choice of orbitals often changes a share by 10 to 60% of itself."}, "notes": ["Our DFT code projects the states on free atoms' orbitals, made orthogonal by Löwdin's method, and our own script averages over energy, so counts and shares are approximate.", "A shell's centre is the mean energy of the middle 80% of its filled states, over all its element's atoms, and its marks are the means around their 10% and 90% points. Its count includes its share of the bonds, so a formally empty shell has one too.", "What a shell has below the lowest energy that is counted, as in the 2s bands of N, O and F, is left out, so its count can be short.", "Energies are from the valence-band top, and states are counted down to −12 eV. A shell may have gaps between its marks, so its centre is a mean and needn't be a level. Weight in a distant band can pull a mark far out, and the centre too.", "The U lowers the filled states of the shell that it acts on and raises the empty ones, so these figures depend on its size.", "The shares of the highest filled and the lowest empty state are means over any states that are degenerate with them. Those within 0.3 eV can differ, since a flatter band nearby can outweigh that state.", "The rest of the states lies in shells that aren't named, such as most elements' outer s, or in no orbital, as between the atoms. Most metals' empty p shells aren't projected on, so their neighbours' counts and shares take in part of that weight.", "The d shell of La is wide enough to take in part of the neighbours' states, so its weight in the filled states can be too high.", "The f shell of La is empty in the free atom, so its count is mixed in from other states, and its weight in the filled states depends much on the projection.", "r²SCAN puts the empty f levels of La too low, so their share of the lowest empty states can be too high.", "The remaining notes are on the crystal's structure and ground state.", "r²SCAN+U can choose the wrong magnetic order, or give one to a crystal that really has none.", "A U can give moments to a compound with one d electron that really has none, as it does the metal SrVO₃, and VO₂, whose ions really pair."], "caution": "The crystal's structure or ground state is in some doubt; see the notes after the results.", "structure": {"cell": {"a": 6.865, "b": 8.676, "c": 4.66, "beta": 98.86}, "sites": [["La", "2a", 0, 0, 0], ["Ti", "2a", 0, 0.6053, 0], ["Si", "4c", 0.216, 0.2818, 0.422], ["O", "2b", 0, 0.2181, 0.5], ["O", "4c", 0.132, 0.7882, 0.2785], ["O", "4c", 0.1925, 0.4411, 0.2395], ["O", "4c", 0.2205, 0.6421, 0.7819]], "relaxed_in": "r²SCAN+U (U = 1.4 eV on Ti)", "starting_structure": "a calculated one from the Alexandria database"}, "values": {"filled_shells": {"La 5d": {"electrons_per_atom": 1.1, "centre_eV": -5.22, "lower_mark_eV": -7.4, "upper_mark_eV": -3.3}, "La 4f": {"electrons_per_atom": 0.2, "centre_eV": -4.1, "lower_mark_eV": -6.6, "upper_mark_eV": -2.7}, "Ti 3d": {"electrons_per_atom": 2.0, "centre_eV": -2.95, "lower_mark_eV": -6.9, "upper_mark_eV": 0.0}, "Si 3p": {"electrons_per_atom": 0.9, "centre_eV": -6.39, "lower_mark_eV": -8.3, "upper_mark_eV": -4.3}, "O 2p": {"electrons_per_atom": 5.0, "centre_eV": -4.77, "lower_mark_eV": -7.5, "upper_mark_eV": -2.9}}, "shares_within_0.3_eV_of_the_valence_band_top_percent": {"Ti 3d": 83, "O 2p": 13, "Si 3p": 1, "La 5d": 1, "La 4f": 1, "the rest": 2}, "shares_within_0.3_eV_of_the_conduction_band_bottom_percent": {"Ti 3d": 84, "O 2p": 8, "La 4f": 3, "La 5d": 2, "Si 3p": 1, "the rest": 2}, "shares_of_the_highest_filled_state_percent": {"Ti 3d": 81, "O 2p": 16, "Si 3p": 1, "La 5d": 1, "the rest": 2}, "shares_of_the_lowest_empty_state_percent": {"Ti 3d": 82, "O 2p": 6, "La 4f": 3, "La 5d": 3, "Si 3p": 2, "the rest": 3}, "other_spins_edge_below_the_valence_band_top_eV": 2.44, "other_spins_edge_above_the_conduction_band_bottom_eV": 0.56, "top_and_bottom_have_opposite_spins": false}, "ground_state": {"method": "r²SCAN+U", "program": "our DFT code", "energy_above_hull_meV_per_atom": 28, "magnetic_order": "ferromagnetic", "kind_of_order_is_decided_in_this_method": false}, "notes_on_the_results": {"notes": ["The remaining notes are on the crystal's structure and ground state.", "The magnetic order is undecided, since the lowest states are too close to rank with confidence.", "The electrons with a U may settle in several states, and this is the lowest that a search found in this cell."]}, "run_times": {"this_property": ["Our DFT code, r²SCAN+U single point with density of states (11 atoms, 150 k-points, 1,452-point k-mesh for the density of states, spin-polarised): 63 s on 16 vCPUs (AMD EPYC)."]}}